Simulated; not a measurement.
{"formula": "SrCaRu2O6", "space_group": "Pmc2_1", "property": "electric field gradients and quadrupole couplings", "method": {"name": "r²SCAN", "program": "dft", "known_error": "In our tests on 74 crystals, none a known magnet or with a U, 83 quadrupole couplings lay typically 10% from the measured ones, but small ones can be far off, and in four salts with nearly degenerate d orbitals Fe's Mössbauer splittings were mostly 1.6 to 3 times too large."}, "notes": ["The gradients are for atoms at rest. Vzz is the tensor's principal value of largest size. A coupling is the size of eQVzz/h, for the isotope's tabulated quadrupole moment Q (Stone, IAEA, INDC(NDS)-0833, 2021). A site's number counts its element's sites in the structure's order.", "The gradients are those of the magnetic state, whose order, uneven filling of the orbitals or slight distortion can give a site a gradient or an asymmetry that the structure's symmetry forbids. Where it makes a site's atoms differ, the largest is given. An NQR line leaves out the hyperfine field of that order, which would split it.", "The remaining notes are on the crystal's structure and ground state.", "Without a U, r²SCAN can turn an insulating oxide or halide with moments into a metal.", "r²SCAN can give a metal moments that are too large, or that the real one lacks, and can choose the wrong order."], "caution": "Some of these results are doubtful; see the notes after them.", "structure": {"cell": {"a": 7.783, "b": 5.461, "c": 5.535}, "sites": [["Sr", "2a", 0, 0.2424, 0], ["Ca", "2b", 0.5, 0.2596, 0.0871], ["Ru", "4c", 0.2547, 0.2485, 0.5374], ["O", "2a", 0, 0.3121, 0.5435], ["O", "2b", 0.5, 0.1644, 0.515], ["O", "4c", 0.2209, 0.043, 0.2457], ["O", "4c", 0.297, 0.4565, 0.8293]], "relaxed_in": "r²SCAN", "starting_structure": "a calculated one from the Materials Project"}, "values": {"sites": {"Sr": {"Vzz_1e21_V_per_m2": 4.39, "asymmetry": 0.92, "isotope": "87Sr", "quadrupole_coupling_size_MHz": 32.3, "highest_NQR_line_MHz": 5.0}, "Ca": {"Vzz_1e21_V_per_m2": -1.92, "asymmetry": 0.58, "isotope": "43Ca", "quadrupole_coupling_size_MHz": 1.89, "highest_NQR_line_MHz": 0.391}, "Ru": {"Vzz_1e21_V_per_m2": -1.05, "asymmetry": 0.49, "isotope": "101Ru", "quadrupole_coupling_size_MHz": 11.7, "highest_NQR_line_MHz": 3.37}, "O1": {"Vzz_1e21_V_per_m2": 9.65, "asymmetry": 0.08, "Vzz_axis": "along a (towards a neighbouring Ru)", "isotope": "17O", "quadrupole_coupling_size_MHz": 5.97, "highest_NQR_line_MHz": 1.79}, "O2": {"Vzz_1e21_V_per_m2": 9.74, "asymmetry": 0.2, "Vzz_axis": "along a", "isotope": "17O", "quadrupole_coupling_size_MHz": 6.03, "highest_NQR_line_MHz": 1.8}, "O3": {"Vzz_1e21_V_per_m2": 9.81, "asymmetry": 0.08, "Vzz_axis": "towards a neighbouring Ru", "isotope": "17O", "quadrupole_coupling_size_MHz": 6.07, "highest_NQR_line_MHz": 1.82}, "O4": {"Vzz_1e21_V_per_m2": 9.34, "asymmetry": 0.12, "Vzz_axis": "at 13° to its shortest bond (to Ru)", "isotope": "17O", "quadrupole_coupling_size_MHz": 5.78, "highest_NQR_line_MHz": 1.73}}}, "ground_state": {"method": "r²SCAN", "program": "dft", "energy_above_hull_meV_per_atom": 11, "magnetic_order": "ferromagnetic"}, "notes_on_the_results": {"notes": ["By Löwdin's projections, O1's p orbital along the axis of Vzz holds 1.50 electrons, and the two across it 1.72 each on average; O2's p orbital along the axis of Vzz holds 1.49 electrons, and the two across it 1.72 each on average; O3's p orbital along the axis of Vzz holds 1.49 electrons, and the two across it 1.72 each on average. These counts move charge from anions to cations, so they compare only between sites with like neighbours, and to about 0.03 electron. In our tests such counts followed large changes of a gradient, but not always those of about 10%.", "At Sr, Ca and Ru, a coarser mesh of k-points may change the gradient by up to a quarter, or by 0.04 × 10²¹ V/m² where it is small.", "Where the asymmetry is near 1, Vzz's sign and axis say little.", "The remaining notes are on the crystal's structure and ground state.", "The ground state leaves out spin–orbit coupling, which is strong on Ru, and can change or remove the moments, and with them the order and any gap."]}, "run_times": {"this_property": ["r²SCAN single point with electric field gradients, 2 runs (20 atoms, spin-polarised): 60 s (392 k-points) and 98 s (768 k-points) on 16 vCPUs (AMD EPYC).", "r²SCAN single point (20 atoms, 448 k-points, spin-polarised): 96 s on 16 vCPUs (AMD EPYC).", "Together these used 68 vCPU-minutes."]}}